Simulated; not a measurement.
{"formula": "TiIrCuSn", "space_group": "F-43m", "property": "Mössbauer parameters", "of": {"nucleus": "193Ir"}, "method": {"name": "r²SCAN", "program": "dft", "known_error": "In our tests its isomer shifts missed 7 measured ones by 0.12 mm/s on average, of a range of 2.5, but none was in an alloy."}, "notes": ["The parameters are for atoms at rest. They are calculated with harder PAW data than usual. Velocities are for the γ ray of 73 keV.", "The isomer shift is against Ir metal, from the density at the nucleus by a straight line that is fitted to the measured shifts of 7 sites. So few sites make the known error itself unsure, and five of them are complex ions, which we calculated in salts of our own choice.", "The values leave out spin–orbit coupling.", "The remaining notes are on the crystal's structure and ground state.", "In an intermetallic compound, boride, carbide or silicide of a transition metal, the gap in r²SCAN can be too wide as well as too narrow."], "values": {"sites": {"Ir": {"isomer_shift_mm_per_s": 0.4, "quadrupole_splitting_mm_per_s": 0}}}, "structure": {"cell": {"a": 6.284}, "sites": [["Ti", "4a", 0, 0, 0], ["Ir", "4c", 0.25, 0.25, 0.25], ["Cu", "4d", 0.75, 0.75, 0.75], ["Sn", "4b", 0.5, 0.5, 0.5]], "relaxed_in": "r²SCAN", "starting_structure": "a calculated one from the Open Quantum Materials Database"}, "ground_state": {"method": "r²SCAN", "program": "dft", "energy_above_hull_meV_per_atom": 107, "magnetic_order": "none"}, "notes_on_the_results": {"notes": ["By Löwdin's projections, Ir's d orbitals hold 8.19 electrons. These counts move charge from anions to cations, so they compare only between sites with like neighbours, and to about 0.03 electron."]}, "run_times": {"this_property": ["r²SCAN single point with electric field gradients (4 atoms, 9×9×9 k-mesh, 800 eV cutoff): 16 s on 4 vCPUs (Intel Xeon).", "r²SCAN single point (4 atoms, 9×9×9 k-mesh): 10 s on 4 vCPUs (Intel Xeon).", "Together these used 1.7 vCPU-minutes."]}}